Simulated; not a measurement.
{"material": "monolayer WSi₂N₄ on Ir(100)", "family": "contacts to monolayer semiconductors", "design": {"channel": "WSi2N4", "contact": "Ir", "face": "(100)"}, "system": "monolayer WSi₂N₄ on Ir(100)", "channel": "WSi₂N₄", "contact": "Ir", "contact_structure": "fcc", "contact_face": "(100)", "method": "One unstrained sheet on a slab of the contact, relaxed in r²SCAN+rVV10 by our DFT code, with 0.1 eV of Gaussian smearing, from a structure that the learned potential PET-MAD had chosen and relaxed. The free sheet's HSE06 band edges, with spin–orbit shifts from r²SCAN in VASP, are placed by the electrostatic potential at the sheet's innermost atoms. The values are the cells' weighted mean.", "check_against_measurements": {"summary": "Against published spectra of 18 monolayers on clean conductors (such as those of Bruix et al.), hole barriers were 0.20 eV off (root mean square, and 0.64 at worst), and the change from one channel to another 0.13 eV off, while three monolayer transistors' electron barriers (Xing et al. and Liu et al.) were 0.16 to 0.63 eV under the calculated ones. The change from one contact to another is much less sure: in those spectra it was 0.23 eV off, no better than predicting no change (0.20), and in devices, mostly of thicker flakes that were calculated as one sheet, it was 0.34 eV off against 0.42, a gain that rests on one laboratory's series, with only 5 of 14 large calculated changes measured at half their size or more. One more measured contact gave no result, as its relaxation didn't settle. A later comparison, with one spectrum each of MoSSe, WSSe, PtTe₂, phosphorene, arsenene and PbI₂ (such as that of Sakano et al.), was worse: their hole barriers were 0.38 eV off (0.73 for phosphorene), and a change of channel 0.41 eV, against 0.73 for predicting none. Beyond those, only the dichalcogenides of Mo and W, PtSe₂, InSe and GaSe were compared. The other properties, the metallic compounds and most of the other contacts weren't.", "properties": {"electron barrier": {"bar": "missed, with an error of 0.23 eV in a change of contact in spectra, against 0.20 for predicting no change, though it met the bar in devices and, over all the spectra, for a change of channel", "least_change_taken_as_resolved": "0.45 eV"}, "hole barrier": {"bar": "missed, with an error of 0.23 eV in a change of contact in spectra, against 0.20 for predicting no change, though it met the bar in devices and, over all the spectra, for a change of channel", "least_change_taken_as_resolved": "0.45 eV"}}, "failed": {"a barrier's change between two contacts, against spectra": "an error in a change of 0.23 eV, against a bar of 0.40 and 0.20 for predicting no change, though it beat that against devices"}}, "limits": "This is an ideal, clean and static contact to an undoped sheet, unlike a metal that is evaporated straight onto one. The free sheet's edges are moved rigidly, which leaves out the contact's screening of the gap and the mixing of their states. Barriers read from transistors can be far lower. Only pure Fe, Co and Ni have spin, and no charge density wave is looked for, though a contact's free top layer can relax into one. The sheet can shift one thin slab's work function by up to about 0.3 eV.", "definitions": "The electron barrier is the sheet's conduction edge less the Fermi level, and the hole barrier the Fermi level less its valence edge. The spacing is between the two facing planes of atoms. The work of separation parts the two without letting either relax.", "free_sheet": {"structure": "MoSi₂N₄ type (α₁)", "lattice_A": [2.892, 2.892], "ionisation_energy_eV": 5.548, "electron_affinity_eV": 2.854}, "values": {"electron_barrier_eV": 1.869, "hole_barrier_eV": 0.825, "work_function_of_slab_underside_eV": 5.743, "vacuum_level_change_on_adding_sheet_eV": -1.015, "rigid_work_of_separation_J_per_m2": 0.534, "spacing_between_outer_planes_A": 3.185}, "cells": [{"contact_thickness": "5 planes", "contact_strains": [0.0274, -0.0406], "area_A2": 86.91, "weight": 0.5, "values": {"electron_barrier_eV": 1.861, "hole_barrier_eV": 0.833, "work_function_of_slab_underside_eV": 5.741, "vacuum_level_change_on_adding_sheet_eV": -1.02, "rigid_work_of_separation_J_per_m2": 0.535, "spacing_between_outer_planes_A": 3.183}, "largest_force_eV_per_A": 0.036, "structure_from_learned_potential": {"cell_A": [[-8.676, 0.0, 0.0], [2.892, -10.018, 0.0], [0.0, 0.0, 31.829]], "symbols": ["W", "N", "Si", "N", "N", "Si", "N", "W", "N", "Si", "N", "N", "Si", "N", "W", "N", "Si", "N", "N", "Si", "N", "W", "N", "Si", "N", "N", "Si", "N", "W", "N", "Si", "N", "N", "Si", "N", "W", "N", "Si", "N", "N", "Si", "N", "W", "N", "Si", "N", "N", "Si", "N", "W", "N", "Si", "N", "N", "Si", "N", "W", "N", "Si", "N", "N", "Si", "N", "W", "N", "Si", "N", "N", "Si", "N", "W", "N", "Si", "N", "N", "Si", "N", "W", "N", "Si", "N", "N", "Si", "N", "Ir", "Ir", "Ir", "Ir", "Ir", "Ir", "Ir", "Ir", "Ir", "Ir", "Ir", "Ir", "Ir", "Ir", "Ir", "Ir", "Ir", "Ir", "Ir", "Ir", "Ir", "Ir", "Ir", "Ir", "Ir", "Ir", "Ir", "Ir", "Ir", "Ir", "Ir", "Ir", "Ir", "Ir", "Ir", "Ir", "Ir", "Ir", "Ir", "Ir", "Ir", "Ir", "Ir", "Ir", "Ir", "Ir", "Ir", "Ir", "Ir", "Ir", "Ir", "Ir", "Ir", "Ir", "Ir", "Ir", "Ir", "Ir", "Ir", "Ir"], "positions_A": [[-4.554, -7.551, 21.324], [-4.556, -5.882, 22.593], [-4.556, -5.886, 24.32], [-3.11, -6.72, 24.828], [-4.553, -5.879, 20.051], [-4.549, -5.882, 18.322], [-3.104, -6.716, 17.831], [-6.0, -5.047, 21.322], [-6.001, -3.378, 22.592], [-6.002, -3.382, 24.319], [-4.556, -4.216, 24.828], [-5.998, -3.378, 20.048], [-5.996, -3.377, 18.317], [-4.55, -4.211, 17.815], [-7.445, -2.544, 21.323], [-7.446, -0.875, 22.594], [-7.448, -0.878, 24.32], [-6.002, -1.712, 24.828], [-7.444, -0.874, 20.056], [-7.445, -0.872, 18.328], [-5.998, -1.706, 17.829], [-1.663, -7.552, 21.326], [-1.664, -5.882, 22.595], [-1.665, -5.886, 24.321], [-0.218, -6.72, 24.829], [-1.664, -5.882, 20.057], [-1.658, -5.881, 18.329], [-0.213, -6.716, 17.846], [-3.109, -5.047, 21.324], [-3.11, -3.378, 22.594], [-3.11, -3.382, 24.32], [-1.664, -4.216, 24.829], [-3.11, -3.379, 20.052], [-3.105, -3.377, 18.324], [-1.658, -4.21, 17.838], [-4.554, -2.543, 21.323], [-4.556, -0.874, 22.594], [-4.556, -0.877, 24.32], [-3.11, -1.711, 24.828], [-4.554, -0.873, 20.054], [-4.552, -0.872, 18.326], [-3.105, -1.705, 17.839], [-6.0, -0.038, 21.325], [-6.002, 1.631, 22.594], [-6.002, 1.627, 24.32], [-4.556, 0.793, 24.828], [-6.0, 1.634, 20.055], [-5.999, 1.632, 18.325], [-4.552, 0.798, 17.842], [1.23, -7.552, 21.326], [1.229, -5.882, 22.594], [1.228, -5.886, 24.321], [2.674, -6.72, 24.829], [1.23, -5.882, 20.056], [1.233, -5.882, 18.327], [2.678, -6.718, 17.838], [-0.216, -5.048, 21.326], [-0.217, -3.379, 22.594], [-0.218, -3.382, 24.321], [1.228, -4.216, 24.829], [-0.216, -3.379, 20.056], [-0.213, -3.375, 18.328], [1.232, -4.213, 17.834], [-1.662, -2.544, 21.325], [-1.663, -0.875, 22.595], [-1.664, -0.877, 24.321], [-0.218, -1.712, 24.829], [-1.662, -0.874, 20.058], [-1.661, -0.87, 18.33], [-0.215, -1.707, 17.843], [-3.108, -0.039, 21.326], [-3.11, 1.63, 22.596], [-3.11, 1.627, 24.322], [-1.664, 0.793, 24.829], [-3.109, 1.631, 20.06], [-3.108, 1.632, 18.332], [-1.662, 0.798, 17.848], [-0.216, -0.039, 21.326], [-0.217, 1.631, 22.595], [-0.218, 1.627, 24.321], [1.228, 0.792, 24.828], [-0.216, 1.632, 20.057], [-0.216, 1.632, 18.328], [1.23, 0.796, 17.841], [-5.294, -1.665, 14.6], [-2.646, -0.832, 14.596], [0.001, -0.005, 14.593], [-4.582, -4.175, 14.616], [-1.93, -3.34, 14.594], [0.726, -2.508, 14.593], [-3.863, -6.684, 14.598], [-1.209, -5.845, 14.587], [1.448, -5.015, 14.597], [-3.131, -9.182, 14.589], [-0.48, -8.347, 14.591], [2.166, -7.521, 14.597], [-6.989, -0.835, 12.746], [-1.446, -10.018, 12.746], [1.205, -9.183, 12.746], [-6.266, -3.339, 12.746], [-3.615, -2.504, 12.746], [-0.964, -1.67, 12.746], [-5.543, -5.844, 12.746], [-2.892, -5.009, 12.746], [-0.241, -4.174, 12.746], [-4.82, -8.348, 12.746], [-2.169, -7.513, 12.746], [0.482, -6.678, 12.746], [0.0, 0.0, 10.793], [-3.133, -9.183, 10.793], [-0.482, -8.348, 10.793], [0.723, -2.504, 10.793], [-5.302, -1.67, 10.793], [-2.651, -0.835, 10.793], [1.446, -5.009, 10.793], [-4.579, -4.174, 10.793], [-1.928, -3.339, 10.793], [2.169, -7.513, 10.793], [-3.856, -6.678, 10.793], [-1.205, -5.844, 10.793], [1.205, -9.183, 8.843], [-4.82, -8.348, 8.843], [-2.169, -7.513, 8.843], [-0.964, -1.67, 8.843], [-6.989, -0.835, 8.843], [-1.446, -10.018, 8.843], [-0.241, -4.174, 8.843], [-6.266, -3.339, 8.843], [-3.615, -2.504, 8.843], [0.482, -6.678, 8.843], [-5.543, -5.844, 8.843], [-2.892, -5.009, 8.843], [-0.482, -8.348, 7.0], [2.169, -7.513, 7.0], [-3.856, -6.678, 7.0], [-2.651, -0.835, 7.0], [2.892, -10.018, 7.0], [-3.133, -9.183, 7.0], [-1.928, -3.339, 7.0], [0.723, -2.504, 7.0], [-5.302, -1.67, 7.0], [-1.205, -5.844, 7.0], [1.446, -5.009, 7.0], [-4.579, -4.174, 7.0]]}, "structure_after_dft": {"cell_A": [[-8.676, 0.0, 0.0], [2.892, -10.018, 0.0], [0.0, 0.0, 31.829]], "symbols": ["W", "N", "Si", "N", "N", "Si", "N", "W", "N", "Si", "N", "N", "Si", "N", "W", "N", "Si", "N", "N", "Si", "N", "W", "N", "Si", "N", "N", "Si", "N", "W", "N", "Si", "N", "N", "Si", "N", "W", "N", "Si", "N", "N", "Si", "N", "W", "N", "Si", "N", "N", "Si", "N", "W", "N", "Si", "N", "N", "Si", "N", "W", "N", "Si", "N", "N", "Si", "N", "W", "N", "Si", "N", "N", "Si", "N", "W", "N", "Si", "N", "N", "Si", "N", "W", "N", "Si", "N", "N", "Si", "N", "Ir", "Ir", "Ir", "Ir", "Ir", "Ir", "Ir", "Ir", "Ir", "Ir", "Ir", "Ir", "Ir", "Ir", "Ir", "Ir", "Ir", "Ir", "Ir", "Ir", "Ir", "Ir", "Ir", "Ir", "Ir", "Ir", "Ir", "Ir", "Ir", "Ir", "Ir", "Ir", "Ir", "Ir", "Ir", "Ir", "Ir", "Ir", "Ir", "Ir", "Ir", "Ir", "Ir", "Ir", "Ir", "Ir", "Ir", "Ir", "Ir", "Ir", "Ir", "Ir", "Ir", "Ir", "Ir", "Ir", "Ir", "Ir", "Ir", "Ir"], "positions_A": [[-4.562, -7.561, 21.279], [-4.562, -5.892, 22.529], [-4.562, -5.892, 24.263], [-3.116, -6.727, 24.757], [-4.563, -5.891, 20.025], [-4.565, -5.894, 18.291], [-3.12, -6.727, 17.806], [-6.008, -5.058, 21.278], [-6.008, -3.388, 22.529], [-6.008, -3.388, 24.263], [-4.562, -4.222, 24.757], [-6.007, -3.389, 20.025], [-6.009, -3.388, 18.29], [-4.563, -4.223, 17.795], [-7.453, -2.554, 21.278], [-7.453, -0.884, 22.53], [-7.453, -0.884, 24.264], [-6.007, -1.718, 24.758], [-7.451, -0.885, 20.029], [-7.452, -0.885, 18.295], [-6.005, -1.719, 17.804], [-1.67, -7.562, 21.28], [-1.671, -5.892, 22.529], [-1.67, -5.892, 24.263], [-0.224, -6.727, 24.758], [-1.672, -5.892, 20.028], [-1.673, -5.892, 18.293], [-0.228, -6.728, 17.817], [-3.117, -5.057, 21.278], [-3.116, -3.388, 22.529], [-3.116, -3.388, 24.263], [-1.67, -4.222, 24.757], [-3.118, -3.388, 20.026], [-3.116, -3.385, 18.291], [-1.671, -4.22, 17.809], [-4.562, -2.553, 21.278], [-4.562, -0.884, 22.53], [-4.562, -0.884, 24.264], [-3.116, -1.718, 24.758], [-4.562, -0.883, 20.028], [-4.561, -0.881, 18.294], [-3.114, -1.715, 17.812], [-6.007, -0.048, 21.279], [-6.008, 1.621, 22.53], [-6.008, 1.621, 24.264], [-4.562, 0.786, 24.758], [-6.008, 1.622, 20.029], [-6.01, 1.621, 18.294], [-4.563, 0.788, 17.815], [1.222, -7.562, 21.28], [1.222, -5.892, 22.53], [1.222, -5.892, 24.264], [2.668, -6.727, 24.757], [1.222, -5.893, 20.029], [1.219, -5.896, 18.295], [2.665, -6.732, 17.811], [-0.224, -5.058, 21.279], [-0.224, -3.388, 22.529], [-0.224, -3.388, 24.263], [1.222, -4.222, 24.757], [-0.224, -3.39, 20.028], [-0.224, -3.389, 18.294], [1.222, -4.227, 17.807], [-1.67, -2.554, 21.279], [-1.67, -0.884, 22.53], [-1.67, -0.884, 24.264], [-0.224, -1.718, 24.758], [-1.669, -0.885, 20.031], [-1.668, -0.883, 18.298], [-0.222, -1.72, 17.815], [-3.116, -0.049, 21.28], [-3.116, 1.621, 22.531], [-3.116, 1.621, 24.264], [-1.67, 0.786, 24.758], [-3.117, 1.621, 20.032], [-3.117, 1.62, 18.297], [-1.671, 0.785, 17.822], [-0.223, -0.049, 21.28], [-0.224, 1.621, 22.531], [-0.224, 1.621, 24.264], [1.222, 0.786, 24.758], [-0.223, 1.621, 20.031], [-0.225, 1.617, 18.297], [1.221, 0.783, 17.814], [-5.301, -1.667, 14.632], [-2.649, -0.834, 14.628], [-0.002, 0.001, 14.622], [-4.578, -4.174, 14.644], [-1.927, -3.34, 14.627], [0.72, -2.503, 14.621], [-3.855, -6.68, 14.631], [-1.204, -5.845, 14.62], [1.444, -5.009, 14.629], [-3.132, -9.182, 14.622], [-0.479, -8.348, 14.621], [2.167, -7.514, 14.629], [-6.989, -0.835, 12.802], [-1.446, -10.018, 12.802], [1.205, -9.183, 12.802], [-6.266, -3.339, 12.802], [-3.615, -2.504, 12.802], [-0.964, -1.67, 12.802], [-5.543, -5.844, 12.802], [-2.892, -5.009, 12.802], [-0.241, -4.174, 12.802], [-4.82, -8.348, 12.802], [-2.169, -7.513, 12.802], [0.482, -6.678, 12.802], [0.0, 0.0, 10.86], [-3.133, -9.183, 10.86], [-0.482, -8.348, 10.86], [0.723, -2.504, 10.86], [-5.302, -1.67, 10.86], [-2.651, -0.835, 10.86], [1.446, -5.009, 10.86], [-4.579, -4.174, 10.86], [-1.928, -3.339, 10.86], [2.169, -7.513, 10.86], [-3.856, -6.678, 10.86], [-1.205, -5.844, 10.86], [1.205, -9.183, 8.91], [-4.82, -8.348, 8.91], [-2.169, -7.513, 8.91], [-0.964, -1.67, 8.91], [-6.989, -0.835, 8.91], [-1.446, -10.018, 8.91], [-0.241, -4.174, 8.91], [-6.266, -3.339, 8.91], [-3.615, -2.504, 8.91], [0.482, -6.678, 8.91], [-5.543, -5.844, 8.91], [-2.892, -5.009, 8.91], [-0.482, -8.348, 7.089], [2.169, -7.513, 7.089], [-3.856, -6.678, 7.089], [-2.651, -0.835, 7.089], [2.892, -10.018, 7.089], [-3.133, -9.183, 7.089], [-1.928, -3.339, 7.089], [0.723, -2.504, 7.089], [-5.302, -1.67, 7.089], [-1.205, -5.844, 7.089], [1.446, -5.009, 7.089], [-4.579, -4.174, 7.089]]}}, {"contact_thickness": "6 planes", "contact_strains": [0.0274, -0.0406], "area_A2": 86.91, "weight": 0.5, "values": {"electron_barrier_eV": 1.877, "hole_barrier_eV": 0.817, "work_function_of_slab_underside_eV": 5.745, "vacuum_level_change_on_adding_sheet_eV": -1.011, "rigid_work_of_separation_J_per_m2": 0.532, "spacing_between_outer_planes_A": 3.186}, "largest_force_eV_per_A": 0.005, "structure_from_learned_potential": {"cell_A": [[-8.676, 0.0, 0.0], [2.892, -10.018, 0.0], [0.0, 0.0, 33.758]], "symbols": ["W", "N", "Si", "N", "N", "Si", "N", "W", "N", "Si", "N", "N", "Si", "N", "W", "N", "Si", "N", "N", "Si", "N", "W", "N", "Si", "N", "N", "Si", "N", "W", "N", "Si", "N", "N", "Si", "N", "W", "N", "Si", "N", "N", "Si", "N", "W", "N", "Si", "N", "N", "Si", "N", "W", "N", "Si", "N", "N", "Si", "N", "W", "N", "Si", "N", "N", "Si", "N", "W", "N", "Si", "N", "N", "Si", "N", "W", "N", "Si", "N", "N", "Si", "N", "W", "N", "Si", "N", "N", "Si", "N", "Ir", "Ir", "Ir", "Ir", "Ir", "Ir", "Ir", "Ir", "Ir", "Ir", "Ir", "Ir", "Ir", "Ir", "Ir", "Ir", "Ir", "Ir", "Ir", "Ir", "Ir", "Ir", "Ir", "Ir", "Ir", "Ir", "Ir", "Ir", "Ir", "Ir", "Ir", "Ir", "Ir", "Ir", "Ir", "Ir", "Ir", "Ir", "Ir", "Ir", "Ir", "Ir", "Ir", "Ir", "Ir", "Ir", "Ir", "Ir", "Ir", "Ir", "Ir", "Ir", "Ir", "Ir", "Ir", "Ir", "Ir", "Ir", "Ir", "Ir", "Ir", "Ir", "Ir", "Ir", "Ir", "Ir", "Ir", "Ir", "Ir", "Ir", "Ir", "Ir"], "positions_A": [[-6.244, -16.726, 23.251], [-6.245, -15.057, 24.523], [-6.246, -15.06, 26.249], [-4.799, -15.894, 26.758], [-6.243, -15.055, 21.983], [-6.242, -15.054, 20.255], [-4.794, -15.887, 19.768], [-7.689, -14.22, 23.254], [-7.691, -12.552, 24.524], [-7.692, -12.555, 26.25], [-6.246, -13.39, 26.758], [-7.69, -12.549, 21.984], [-7.688, -12.55, 20.254], [-6.242, -13.384, 19.772], [-9.135, -11.716, 23.253], [-9.137, -10.047, 24.522], [-9.138, -10.051, 26.248], [-7.692, -10.885, 26.757], [-9.134, -10.044, 21.98], [-9.13, -10.046, 20.25], [-7.685, -10.881, 19.76], [-3.352, -16.726, 23.253], [-3.352, -15.057, 24.524], [-3.354, -15.06, 26.25], [-1.907, -15.894, 26.758], [-3.351, -15.056, 21.987], [-3.35, -15.053, 20.259], [-1.904, -15.889, 19.771], [-4.798, -14.221, 23.255], [-4.799, -12.552, 24.525], [-4.8, -12.555, 26.251], [-3.353, -13.39, 26.758], [-4.798, -12.551, 21.988], [-4.797, -12.55, 20.261], [-3.351, -13.384, 19.777], [-6.244, -11.716, 23.255], [-6.245, -10.047, 24.524], [-6.246, -10.051, 26.25], [-4.799, -10.885, 26.758], [-6.245, -10.047, 21.985], [-6.239, -10.046, 20.258], [-4.794, -10.88, 19.774], [-7.69, -9.212, 23.253], [-7.691, -7.543, 24.522], [-7.692, -7.546, 26.248], [-6.245, -8.38, 26.757], [-7.691, -7.543, 21.981], [-7.686, -7.541, 20.252], [-6.239, -8.375, 19.767], [-0.459, -16.726, 23.252], [-0.46, -15.057, 24.523], [-0.462, -15.06, 26.249], [0.985, -15.894, 26.757], [-0.458, -15.056, 21.984], [-0.459, -15.054, 20.257], [0.989, -15.888, 19.757], [-1.906, -14.221, 23.254], [-1.906, -12.552, 24.524], [-1.908, -12.555, 26.25], [-0.462, -13.39, 26.758], [-1.905, -12.551, 21.986], [-1.905, -12.551, 20.258], [-0.459, -13.386, 19.77], [-3.352, -11.717, 23.255], [-3.352, -10.047, 24.523], [-3.354, -10.051, 26.249], [-1.907, -10.885, 26.757], [-3.351, -10.047, 21.984], [-3.348, -10.046, 20.255], [-1.903, -10.882, 19.768], [-4.797, -9.212, 23.254], [-4.798, -7.543, 24.523], [-4.799, -7.546, 26.249], [-3.353, -8.381, 26.757], [-4.797, -7.544, 21.984], [-4.794, -7.54, 20.257], [-3.349, -8.378, 19.762], [-1.905, -9.212, 23.251], [-1.906, -7.543, 24.521], [-1.908, -7.546, 26.247], [-0.462, -8.381, 26.756], [-1.903, -7.543, 21.976], [-1.902, -7.542, 20.246], [-0.455, -8.376, 19.743], [-5.304, -1.677, 16.535], [-2.658, -0.841, 16.536], [-0.004, -0.001, 16.525], [-4.577, -4.179, 16.531], [-1.926, -3.338, 16.527], [0.725, -2.503, 16.528], [-3.852, -6.682, 16.53], [-1.197, -5.839, 16.538], [1.451, -5.006, 16.534], [-3.131, -9.189, 16.535], [-0.485, -8.349, 16.554], [2.167, -7.513, 16.532], [-6.989, -0.835, 14.682], [-1.446, -10.018, 14.682], [1.205, -9.183, 14.682], [-6.266, -3.339, 14.682], [-3.615, -2.504, 14.682], [-0.964, -1.67, 14.682], [-5.543, -5.844, 14.682], [-2.892, -5.009, 14.682], [-0.241, -4.174, 14.682], [-4.82, -8.348, 14.682], [-2.169, -7.513, 14.682], [0.482, -6.678, 14.682], [0.0, 0.0, 12.741], [-3.133, -9.183, 12.741], [-0.482, -8.348, 12.741], [0.723, -2.504, 12.741], [-5.302, -1.67, 12.741], [-2.651, -0.835, 12.741], [1.446, -5.009, 12.741], [-4.579, -4.174, 12.741], [-1.928, -3.339, 12.741], [2.169, -7.513, 12.741], [-3.856, -6.678, 12.741], [-1.205, -5.844, 12.741], [1.205, -9.183, 10.783], [-4.82, -8.348, 10.783], [-2.169, -7.513, 10.783], [-0.964, -1.67, 10.783], [-6.989, -0.835, 10.783], [-1.446, -10.018, 10.783], [-0.241, -4.174, 10.783], [-6.266, -3.339, 10.783], [-3.615, -2.504, 10.783], [0.482, -6.678, 10.783], [-5.543, -5.844, 10.783], [-2.892, -5.009, 10.783], [-0.482, -8.348, 8.845], [2.169, -7.513, 8.845], [-3.856, -6.678, 8.845], [-2.651, -0.835, 8.845], [2.892, -10.018, 8.845], [-3.133, -9.183, 8.845], [-1.928, -3.339, 8.845], [0.723, -2.504, 8.845], [-5.302, -1.67, 8.845], [-1.205, -5.844, 8.845], [1.446, -5.009, 8.845], [-4.579, -4.174, 8.845], [-2.169, -7.513, 7.0], [0.482, -6.678, 7.0], [-5.543, -5.844, 7.0], [-1.446, -10.018, 7.0], [1.205, -9.183, 7.0], [-4.82, -8.348, 7.0], [-3.615, -2.504, 7.0], [-0.964, -1.67, 7.0], [-6.989, -0.835, 7.0], [-2.892, -5.009, 7.0], [-0.241, -4.174, 7.0], [-6.266, -3.339, 7.0]]}, "structure_after_dft": {"cell_A": [[-8.676, 0.0, 0.0], [2.892, -10.018, 0.0], [0.0, 0.0, 33.758]], "symbols": ["W", "N", "Si", "N", "N", "Si", "N", "W", "N", "Si", "N", "N", "Si", "N", "W", "N", "Si", "N", "N", "Si", "N", "W", "N", "Si", "N", "N", "Si", "N", "W", "N", "Si", "N", "N", "Si", "N", "W", "N", "Si", "N", "N", "Si", "N", "W", "N", "Si", "N", "N", "Si", "N", "W", "N", "Si", "N", "N", "Si", "N", "W", "N", "Si", "N", "N", "Si", "N", "W", "N", "Si", "N", "N", "Si", "N", "W", "N", "Si", "N", "N", "Si", "N", "W", "N", "Si", "N", "N", "Si", "N", "Ir", "Ir", "Ir", "Ir", "Ir", "Ir", "Ir", "Ir", "Ir", "Ir", "Ir", "Ir", "Ir", "Ir", "Ir", "Ir", "Ir", "Ir", "Ir", "Ir", "Ir", "Ir", "Ir", "Ir", "Ir", "Ir", "Ir", "Ir", "Ir", "Ir", "Ir", "Ir", "Ir", "Ir", "Ir", "Ir", "Ir", "Ir", "Ir", "Ir", "Ir", "Ir", "Ir", "Ir", "Ir", "Ir", "Ir", "Ir", "Ir", "Ir", "Ir", "Ir", "Ir", "Ir", "Ir", "Ir", "Ir", "Ir", "Ir", "Ir", "Ir", "Ir", "Ir", "Ir", "Ir", "Ir", "Ir", "Ir", "Ir", "Ir", "Ir", "Ir"], "positions_A": [[-6.251, -16.736, 23.218], [-6.251, -15.067, 24.47], [-6.251, -15.066, 26.204], [-4.805, -15.901, 26.698], [-6.251, -15.066, 21.968], [-6.249, -15.063, 20.233], [-4.803, -15.897, 19.75], [-7.697, -14.231, 23.219], [-7.698, -12.561, 24.47], [-7.697, -12.562, 26.205], [-6.251, -13.397, 26.698], [-7.698, -12.56, 21.969], [-7.698, -12.562, 20.233], [-6.252, -13.394, 19.754], [-9.143, -11.726, 23.219], [-9.144, -10.057, 24.469], [-9.143, -10.057, 26.204], [-7.697, -10.892, 26.698], [-9.144, -10.056, 21.965], [-9.146, -10.059, 20.229], [-7.701, -10.892, 19.745], [-3.359, -16.737, 23.218], [-3.359, -15.067, 24.471], [-3.359, -15.066, 26.205], [-1.913, -15.901, 26.698], [-3.358, -15.068, 21.971], [-3.357, -15.065, 20.236], [-1.91, -15.902, 19.755], [-4.805, -14.232, 23.22], [-4.806, -12.562, 24.471], [-4.805, -12.562, 26.205], [-3.359, -13.397, 26.699], [-4.806, -12.562, 21.972], [-4.806, -12.562, 20.236], [-3.36, -13.397, 19.762], [-6.252, -11.726, 23.22], [-6.252, -10.057, 24.47], [-6.252, -10.057, 26.204], [-4.806, -10.892, 26.698], [-6.254, -10.057, 21.967], [-6.254, -10.057, 20.232], [-4.809, -10.892, 19.756], [-7.698, -9.222, 23.218], [-7.698, -7.553, 24.469], [-7.697, -7.553, 26.203], [-6.251, -8.388, 26.697], [-7.699, -7.553, 21.965], [-7.697, -7.55, 20.23], [-6.252, -8.385, 19.747], [-0.467, -16.737, 23.218], [-0.467, -15.067, 24.47], [-0.467, -15.066, 26.205], [0.979, -15.902, 26.698], [-0.465, -15.067, 21.969], [-0.466, -15.067, 20.234], [0.982, -15.901, 19.743], [-1.913, -14.232, 23.22], [-1.913, -12.562, 24.471], [-1.913, -12.562, 26.205], [-0.467, -13.397, 26.699], [-1.912, -12.562, 21.971], [-1.914, -12.565, 20.236], [-0.467, -13.399, 19.754], [-3.359, -11.727, 23.22], [-3.36, -10.057, 24.47], [-3.359, -10.057, 26.204], [-1.913, -10.892, 26.698], [-3.359, -10.058, 21.969], [-3.362, -10.061, 20.234], [-1.916, -10.897, 19.75], [-4.806, -9.223, 23.219], [-4.805, -7.554, 24.469], [-4.805, -7.553, 26.204], [-3.359, -8.388, 26.698], [-4.805, -7.555, 21.968], [-4.805, -7.554, 20.233], [-3.359, -8.392, 19.746], [-1.914, -9.222, 23.218], [-1.913, -7.553, 24.469], [-1.913, -7.553, 26.204], [-0.468, -8.388, 26.697], [-1.912, -7.554, 21.964], [-1.914, -7.553, 20.229], [-0.468, -8.387, 19.734], [-5.303, -1.67, 16.565], [-2.649, -0.836, 16.567], [0.002, -0.002, 16.556], [-4.582, -4.172, 16.558], [-1.927, -3.339, 16.557], [0.726, -2.506, 16.557], [-3.86, -6.677, 16.557], [-1.206, -5.842, 16.568], [1.447, -5.008, 16.564], [-3.135, -9.183, 16.565], [-0.481, -8.348, 16.579], [2.17, -7.514, 16.564], [-6.989, -0.835, 14.732], [-1.446, -10.018, 14.732], [1.205, -9.183, 14.732], [-6.266, -3.339, 14.732], [-3.615, -2.504, 14.732], [-0.964, -1.67, 14.732], [-5.543, -5.844, 14.732], [-2.892, -5.009, 14.732], [-0.241, -4.174, 14.732], [-4.82, -8.348, 14.732], [-2.169, -7.513, 14.732], [0.482, -6.678, 14.732], [0.0, 0.0, 12.796], [-3.133, -9.183, 12.796], [-0.482, -8.348, 12.796], [0.723, -2.504, 12.796], [-5.302, -1.67, 12.796], [-2.651, -0.835, 12.796], [1.446, -5.009, 12.796], [-4.579, -4.174, 12.796], [-1.928, -3.339, 12.796], [2.169, -7.513, 12.796], [-3.856, -6.678, 12.796], [-1.205, -5.844, 12.796], [1.205, -9.183, 10.862], [-4.82, -8.348, 10.862], [-2.169, -7.513, 10.862], [-0.964, -1.67, 10.862], [-6.989, -0.835, 10.862], [-1.446, -10.018, 10.862], [-0.241, -4.174, 10.862], [-6.266, -3.339, 10.862], [-3.615, -2.504, 10.862], [0.482, -6.678, 10.862], [-5.543, -5.844, 10.862], [-2.892, -5.009, 10.862], [-0.482, -8.348, 8.922], [2.169, -7.513, 8.922], [-3.856, -6.678, 8.922], [-2.651, -0.835, 8.922], [2.892, -10.018, 8.922], [-3.133, -9.183, 8.922], [-1.928, -3.339, 8.922], [0.723, -2.504, 8.922], [-5.302, -1.67, 8.922], [-1.205, -5.844, 8.922], [1.446, -5.009, 8.922], [-4.579, -4.174, 8.922], [-2.169, -7.513, 7.095], [0.482, -6.678, 7.095], [-5.543, -5.844, 7.095], [-1.446, -10.018, 7.095], [1.205, -9.183, 7.095], [-4.82, -8.348, 7.095], [-3.615, -2.504, 7.095], [-0.964, -1.67, 7.095], [-6.989, -0.835, 7.095], [-2.892, -5.009, 7.095], [-0.241, -4.174, 7.095], [-6.266, -3.339, 7.095]]}}], "run_times": ["starting structure from the learned potential PET-MAD, 2 runs (144 to 156 atoms): 149 to 168 s each on 16 vCPUs (AMD EPYC).", "r²SCAN+rVV10 relaxation in our DFT code, 2 runs (144 to 156 atoms): 575 to 1,139 s each on 60 vCPUs (AMD EPYC, Intel Xeon).", "r²SCAN+rVV10 single point in our DFT code, 2 runs (144 to 156 atoms): 336 to 459 s each on 60 vCPUs (AMD EPYC, Intel Xeon).", "r²SCAN+rVV10 single points on the whole and its two parts in our DFT code, 2 runs (144 to 156 atoms): 120 to 180 s each on 60 vCPUs (AMD EPYC)."]}